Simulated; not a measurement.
{"step": "SiH3N(CH3)2* → SiH2N(CH3)2* + H*", "covered_by": "CH2CHCH2*, 6 in the cell, or 3.8 a nm²", "face": "PtSi(011)", "about": "Part of a network of reactions for the thermal atomic layer deposition of PtSi on itself. The slab was cut from the crystal at rev-vdW-DF2's lattice (a = 5.657, b = 3.626, c = 5.967 Å), and is 8.2 Å thick, with its lowest 50% of atoms held and Si outermost. In rev-vdW-DF2 it had the lowest surface energy of 37 endings of 9 low-index faces that aren't polar, each in its smallest cell, at chemical potentials midway between those of the film's equilibria with its two neighbouring solids. In rev-vdW-DF2's tests of this slab with Cl, CO and an adatom, a finer k-mesh than the energies' moved an energy of adsorption by up to 0.02 eV (1.4%), and more held layers by 0.11 eV (9.7%), where the percentages are of those energies' mean size.", "method": "Plane-wave PAW DFT in our DFT code. rev-vdW-DF2 made the structures and vibrations, from starts that learned potentials proposed, and r²SCAN+rVV10, optB88-vdW and RPBE are single points on those structures. optB88-vdW is close kin to rev-vdW-DF2, so their agreement shows little. RPBE has no dispersion, so it binds large fragments too weakly, to the slab and to each other. A star marks what is adsorbed. Energies are electronic, with no zero-point energy unless they say so. PET-MAD ran with D3 dispersion. The slab is Pt48Si48, with its lowest 48 atoms held, in a cell of 1.58 nm² by 25 Å, with a dipole correction. Its k-mesh is 2×2 shifted for structures and 2×2 shifted for energies, which are extrapolated from a Gaussian smearing of 0.2 eV. Each energy had a search for lower electronic states. rev-vdW-DF2's also tested for a magnet, and the other methods have spin only where it found one. In a bond or a structure the slab's atoms are marked (s) and the layer's (l), and z is from the slab's highest atom under the layer alone. Atoms count as bonded within 1.22 times the sum of their covalent radii plus 0.1 Å, and hollows of different stacking aren't told apart. Wavenumbers are with the slab held still, so by the reduced mass the stretch of a bond to one of its atoms is too low, by up to about half where that atom is much the lighter. The layer is held still too, so the stretch of a heavy atom's bond to one of its light atoms can be several times too low. The layer's copies are spectators, and whatever the equation names is added to them. Every structure has that same count, which stay whole on the slab but are arranged anew, and its energy is taken against the layer alone, as its own search arranged it, which needn't be the lowest way. What is added can squeeze the spectators into the rest of a small cell, which can cost more than on a wide face at this coverage. Only a metal atom that is added, bare or in a complex, may bond to spectators, and not if one of its ligands is their like. Any other bond to one counts as another species, and so as another step. Whether such a layer would form, or last at a process's temperature, isn't tested here. Each reactant and product is at its lowest found, in a cell of its own with the whole layer. But SiH3N(CH3)2* was sought by landing the free molecule, so a lower form may lie behind a barrier. A path may pass through such a form, and the values still count from the given one.", "the_layer_alone_in_rev-vdW-DF2": {"copies_by_their_bonds": {"C to 1 Si": 4, "C to 1 Pt; C to 1 Si (×2)": 2}}, "search": "The learned potential PET-MAD began 18 scans and 40 guesses with the bonds half made, tried tops in 80 further arrangements of the spectators, and refined the lowest. DFT tried 2 of its lowest paths, and a lower one may exist. Moves between sites, of the spectators too, are taken to be faster than the step.", "known_errors": ["Against 15 barriers of small molecules on Ru, Rh, Ir and NiAl, derived from measurements (three are those of functionals that match molecular beams, one of them RPBE), the mean absolute error was 0.41 eV (46% of the mean size) in rev-vdW-DF2, 0.50 (55%) in r²SCAN+rVV10, 0.35 (39%) in optB88-vdW and 0.16 (18%) in RPBE. On average rev-vdW-DF2 put the 7 from the gas 0.56 eV (77%) too low, the 5 splittings on the surface 0.29 eV (31%) too low and the 3 recombinations 0.28 eV (22%) too high. In rev-vdW-DF2, 29 differences between them of over 0.2 eV (0.87 on average) were 58% off, and 86% had the right sign. So rev-vdW-DF2 missed our pass mark (0.2 eV and 25%, with differences under 50% off and 85% right in sign). RPBE met it. Trends between faces are barely tested. No measured case had a halogen, a precursor or a large ligand, or was on Mo or a silicide.", "That check is of clean faces. Among spectators only two values were checked, water's binding among O on Ru and CO's barrier to burning among O on Rh (with 0.44 of a layer, against the measured 0.5), and the mean absolute error was 0.18 eV (20% of the mean size) in rev-vdW-DF2, 0.33 (37%) in r²SCAN+rVV10, 0.18 (21%) in optB88-vdW and 0.27 (30%) in RPBE. These are too few for a pass.", "A lower arrangement may exist. A fragment that is no step's reactant has seldom had such a start.", "Of 161 random states and tops on covered faces, a search twice as long from another seed found one lower by over 0.1 eV for 29 (18%), by 1.12 eV at most, and only a higher one for 25. It found one for 1 of the 2 that had none.", "In 14 random cases with no spin in the narrower cells, VASP's r²SCAN+rVV10 gave the saddles' heights over their two ends within 0.008 eV of this program's on average (1.0% of their mean size), and 0.04 eV at worst."], "outcome": "The top is a saddle that was converged on DFT's forces, with a negative curvature along its mode. DFT relaxations from its two sides gave the structures before and after it. Those could stop at 0.05 eV/Å, so either may be a shelf and no true minimum.", "top_above_the_reactants_eV": {"covered": {"rev-vdW-DF2": 0.4, "r²SCAN+rVV10": 0.28, "optB88-vdW": 0.43, "RPBE": 1.34, "range": "1.06 eV, 173% of their mean size (0.15 eV without RPBE)"}, "clean": {"rev-vdW-DF2": 0.34, "r²SCAN+rVV10": 0.34, "optB88-vdW": 0.42, "RPBE": 0.47}}, "top_above_the_free_molecule_eV": {"covered": {"rev-vdW-DF2": -0.05, "r²SCAN+rVV10": -0.18, "optB88-vdW": -0.18, "RPBE": 1.6, "range": "1.78 eV, 354% of their mean size (0.13 eV without RPBE)", "signs": "differ, but only by RPBE's"}, "clean": {"rev-vdW-DF2": -1.05, "r²SCAN+rVV10": -1.29, "optB88-vdW": -1.0, "RPBE": 0.17}}, "rise_of_the_top_from_the_clean_face_eV": {"rev-vdW-DF2": 1.0, "r²SCAN+rVV10": 1.11, "optB88-vdW": 0.82, "RPBE": 1.43, "range": "0.61 eV, 56% of their mean size (0.29 eV without RPBE)", "signs": "agree"}, "rates": {"about": "By transition-state theory, at kT/h over the highest in free energy of the top and the two sides, with no tunnelling, diffusion or count of equivalent paths. Where two fragments meet, a constant is per site, and is to be multiplied by both coverages. The adsorbate's atoms vibrate harmonically on a rigid slab, with imaginary modes and those under 50 cm⁻¹ raised to that, which understates the entropy of what is loosely bound. They leave out the layer's own vibrations and the entropy of its arrangements. The products apart have no energy here, so no rise to them is counted.", "°C": [200, 300, 400], "forward": {"rev-vdW-DF2_zero_point_change_to_the_top_eV": 0.03, "rev-vdW-DF2_prefactor_over_the_top_at_300_°C_per_s": "7.1e+09", "log10_rate_constant_per_s": {"rev-vdW-DF2": [5.4, 6.1, 6.6], "r²SCAN+rVV10": [6.6, 7.1, 7.5], "optB88-vdW": [5.1, 5.9, 6.4], "RPBE": [-4.7, -2.2, -0.4], "range": [11.3, 9.3, 7.9], "range_without_RPBE": [1.5, 1.2, 1.1]}}, "from_the_gas": {"about": "Of an ideal gas that is trapped at every collision, and then either leaves or takes this step, on 15 sites a nm². It assumes a free way to where the path begins, which may be a ready hole in the layer, so the real chance may be orders of magnitude lower.", "collisions_per_site_and_s_at_10_Pa": [9300.0, 8500.0, 7800.0], "log10_chance_per_collision_if_the_way_in_is_free": {"rev-vdW-DF2": [-6.7, -6.6, -6.5], "r²SCAN+rVV10": [-5.3, -5.4, -5.5], "optB88-vdW": [-5.2, -5.4, -5.5], "RPBE": [-24.2, -21.0, -18.8], "range": [19.0, 15.6, 13.3], "range_without_RPBE": [1.5, 1.2, 1.0]}}}, "in_rev-vdW-DF2": {"apart": {"SiH3N(CH3)2*": "it lies clear of the slab", "H*": "H to 1 Si"}, "along_the_path": {"before": {"eV_against_the_top_on_the_structures_mesh": -0.32, "parting_Si10–H13_Å": 1.48, "bonded": "N to 1 Si"}, "top": {"eV_against_the_top_on_the_structures_mesh": 0.0, "parting_Si10–H13_Å": 1.62, "bonded": "N to 1 Si; Si to 1 Pt; H to 1 Pt"}, "after": {"eV_against_the_top_on_the_structures_mesh": -0.59, "parting_Si10–H13_Å": 3.51, "bonded": "N to 1 Si; Si to 1 Pt and 1 Si; H to 1 Pt"}}, "at_the_top": {"bonds_to_the_slab_Å": {"N5–Si(s)": [1.95], "Si10–Pt(s)": [2.62], "H13–Pt(s)": [1.78]}, "own_bonds_Å": {"C1–N5": 1.5, "N5–C6": 1.49, "N5–Si10": 1.86, "Si10–H11": 1.48, "Si10–H12": 1.5, "Si10–H13": 1.62}, "bader_charge_e": 0.02, "bader_charges_e": {"C1": 0.26, "N5": -1.54, "C6": 0.25, "Si10": 2.55}, "work_function_eV": {"the_layer_alone": 4.15, "with_it": 3.71}, "wavenumbers_cm-1": "52i 97 112 149 204 225 253 286 308 366 390 454 549 590 712 776 866 885 994 1080 1097 1158 1204 1257 1380 1404 1408 1414 1431 1444 1455 2088 2226 2933 2940 3027 3029 3055 3072", "to_the_nearest_spectators_Å": ["H7–H(l) 2.18", "H7–C(l) 2.48", "Si10–H(l) 2.91"], "structure_Å": "C1 0.00 0.00 2.42; H2 1.05 0.29 2.49; H3 -0.44 -0.02 3.43; H4 -0.53 0.72 1.79; N5 -0.09 -1.37 1.82; C6 0.73 -2.31 2.63; H7 1.73 -1.86 2.77; H8 0.85 -3.26 2.09; H9 0.26 -2.48 3.61; Si10 -1.89 -1.83 1.75; H11 -2.60 -0.54 1.67; H12 -2.07 -2.45 3.11; H13 -2.49 -3.06 0.87; Si(s) 0.41 -1.51 -0.06; Pt(s) -1.63 -2.80 -0.67; H(l) 3.30 -3.19 2.05; C(l) 3.60 -0.58 3.77; H(l) -0.75 -4.44 2.37"}}, "notes": ["SiH3N(CH3)2* is bound differently on the clean face (N to 1 Si), so the two faces' values are of unlike states.", "In RPBE the reactant lies above the free molecule at this structure, so barriers and rates from that state mean little there."], "doubts": ["The barrier to getting through the layer from the gas has no estimate here, and may be what limits this step."], "run_times": ["a search for a fragment's layers with the learned potential PET-MAD (208 atoms): 12,442 s on 16 vCPUs (AMD EPYC).", "anneals by molecular dynamics, and relaxations with a learned potential, and not DFT (144 atoms): 141 s on one shared H100.", "relaxations with a learned potential, and not DFT (144 atoms): 2 s on one shared H100.", "rev-vdW-DF2 relaxation of a slab in our DFT code, 5 runs (144 atoms): 504 to 864 s each on 16 vCPUs (AMD EPYC, Intel Xeon).", "rev-vdW-DF2 single point on a slab in our DFT code, with a search for lower electronic states, 4 runs (144 to 157 atoms): 60 to 573 s each on 16 vCPUs (AMD EPYC, Intel Xeon).", "a search for a fragment's poses with the learned potential PET-MAD (109 atoms): 1,189 s on 16 vCPUs (Intel Xeon).", "a search for a step's saddles with the learned potential PET-MAD, 2 runs (109 to 157 atoms): 1,294 to 3,524 s each on 16 vCPUs (AMD EPYC, Intel Xeon).", "a search for a fragment's poses among spectators with the learned potential PET-MAD (157 atoms): 1,104 s on 16 vCPUs (Intel Xeon).", "rev-vdW-DF2 search for a saddle and its ends in our DFT code, with the learned potential PET-MAD choosing the steps (157 atoms): 1,165 s on 16 vCPUs (AMD EPYC).", "r²SCAN+rVV10 single point on a slab in our DFT code, with a search for lower electronic states, 2 runs (144 to 157 atoms): 285 to 299 s each on 16 vCPUs (AMD EPYC, Intel Xeon).", "optB88-vdW single point on a slab in our DFT code, with a search for lower electronic states, 2 runs (144 to 157 atoms): 73 to 86 s each on 16 vCPUs (AMD EPYC, Intel Xeon).", "RPBE single point on a slab in our DFT code, with a search for lower electronic states, 2 runs (144 to 157 atoms): 58 to 76 s each on 16 vCPUs (AMD EPYC, Intel Xeon).", "rev-vdW-DF2 force constants of an adsorbate by finite differences in our DFT code, 3 runs (157 atoms): 908 to 1,650 s each on 16 vCPUs (Intel Xeon)."]}